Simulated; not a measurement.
{"formula": "Mg5AgGa2", "space_group": "Pbam", "property": "optical response and colour of a metal", "method": {"name": "r²SCAN", "program": "dft", "known_error": "In our tests on 21 metals, its reflectance near 633 nm missed the measured one by 4 percentage points in the median, but by 19 to 28 in copper, TiN and AuAl₂, and in an earlier test by 38 in VN."}, "notes": ["The spectrum is that of independent particles, without local fields or spin–orbit coupling. The free electrons' damping isn't calculated, but taken as 0.1 eV. The transitions between bands are smeared by 0.1 eV, and their lifetimes, which would smooth peaks and dips, are left out.", "A reflectance is a flat surface's at normal incidence, and the colour is that of its mirror reflection in daylight. They and ε are means over polarisations. The film is free-standing and has that mean ε, and the sunlight is AM1.5G. The sphere is far smaller than the wavelength, and a value for a range is a mean over photon energy.", "The lowest plasmon is taken as the first energy at which ε₁ rises through zero with an ε₂ under 2, or under 5 if that zero is sharp. The strongest peak of energy loss can lie far higher. Over 8 eV ε₁ often grazes zero, so the plasmon can be many eV wide, and another zero could have counted. Its energy hasn't been tested against measurement."], "values": {"unscreened_plasma_energy_of_free_electrons_eV": 5.96, "least_unscreened_plasma_energy_over_polarisations_eV": 5.41, "polarisation_of_plasmon_and_onset": "along b", "lowest_plasmon_eV": 11.96, "interband_onset_eV": null, "reflectance_percent": {"450 nm": 80, "550 nm": 81, "633 nm": 81, "650 nm": 80}, "permittivity_at_633_nm": {"ε1": -29, "ε2": 24}, "interband_ε2": {"0.5 eV": 148, "0.75 eV": 70, "1 eV": 58, "1.25 eV": 47, "1.5 eV": 35, "2 eV": 22, "3 eV": 7.8, "5 eV": 1.6}, "plasmonic_quality_−ε1/ε2_at_633_nm": 1.2, "colour_CIELAB": {"L*": 92, "a*": 0, "b*": 1, "C*": 1}, "sunlight_absorbed_by_an_opaque_piece_percent": 19, "daylight_through_a_10_nm_film_percent": 16, "width_of_hyperbolic_range_eV": 0.0, "absorption_of_a_small_sphere_in_water_um2_per_um3": {"400 to 700 nm": 7.9, "700 to 1350 nm": 2.2}, "mean_interband_ε2_from_800_to_2500_nm": 63}, "structure": {"cell": {"a": 5.93, "b": 11.574, "c": 4.502}, "sites": [["Mg", "2a", 0, 0, 0], ["Mg", "4g", 0.1063, 0.2631, 0], ["Mg", "4h", 0.1779, 0.6074, 0.5], ["Ag", "2c", 0, 0.5, 0], ["Ga", "4h", 0.1599, 0.8597, 0.5]], "relaxed_in": "r²SCAN", "starting_structure": "a calculated one from the Alexandria database"}, "ground_state": {"method": "r²SCAN", "program": "dft", "energy_above_hull_meV_per_atom": 43, "magnetic_order": "none"}, "notes_on_the_results": {"notes": ["The free electrons' plasma energy is 5.96 eV (6.1 along a, 6.3 along b and 5.4 along c). The plasmon is given for light polarised along b, where the crystal conducts best. With the transitions between bands, the lowest plasmon lies at 11.96 eV, where that polarisation's ε₁ rises through zero and ε₂, with the free electrons' part, is 0.30.", "For light polarised along b, the ε₂ of the transitions between bands is already over 1 at 0.3 eV, the lowest energy that is looked at, so no onset is given. A clear window, in which it stays under 1 just above the plasmon, is looked for only where the plasmon lies under 5 eV.", "At 633 nm, depending on the polarisation, it reflects 81% along a, 82% along b and 79% along c, a contrast of 4 points by the unrounded values.", "The absorption of a small sphere of it in water has no strong, clear peak between 0.5 and 5 eV, but rises to 170 μm² per μm³ by 5 eV. The sphere's plasmon needs ε₁ near −3.5 and a small ε₂."]}, "run_times": {"this_property": ["r²SCAN single point with independent-particle optics (16 atoms, 192 k-points, 96-point k-mesh for the optics, 188 bands, k·p interpolation between the k-points): 3.3 min on 4 vCPUs (AMD EPYC)."]}}